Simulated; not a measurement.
{"formula": "BiBr", "space_group": "C2/m", "property": "lattice thermal conductivity", "of": {"temperature_K": 300}, "method": {"name": "the phonons' Boltzmann equation with three-phonon, four-phonon and isotope scattering, and wave-like tunnelling between branches, on forces from r²SCAN+rVV10", "program": "The DFT code, phono3py 4.13 and FourPhonon 1.3, with our own scripts for the force constants", "known_error": "In our test of r²SCAN+rVV10 near 300 K on 14 crystals of layers or chains, and none of molecules, it was typically a factor of 1.4 from the measured value, and mostly too high."}, "notes": ["The conductivity is a mean over directions, for the perfect lattice as it is at 0 K, whether or not that survives to this temperature.", "The force constants were fitted to the forces in 86 randomly displaced supercells, with Born charges found by perturbation theory with r²SCAN.", "The strongest bonds set the cubic forces' share, which says little of a loosely held atom.", "The carriers' medians are weighted by the heat that each mode carries, and that of the free path needn't be the product of the other two. These medians follow whichever modes still carry the heat, so more scattering can raise them.", "Branches are counted from the lowest at each wavevector.", "The phonons' mesh has 450 wavevectors, and a listed mode's share of the heat is that of all its equivalent wavevectors together. The modes nearest Γ also stand for the longer waves that the mesh misses, so their shares, and those of the lowest frequencies, depend on the mesh. The four-phonon rates are sampled at random, so the lifetime and share of a mode that is scattered mostly that way can be far off.", "Tunnelling between branches is in the conductivity, and is left out of the shares of the heat and of the medians.", "An element's sites are numbered in the order in which the structure lists them.", "Wavevectors q are in the reciprocal axes of the conventional cell.", "The vibrations are calculated without spin–orbit coupling, which can shift them with such heavy atoms.", "The remaining notes are on the crystal's structure and ground state.", "Without spin–orbit coupling, the gap in r²SCAN+rVV10 of a compound of Pb, Bi or Po can be far wider than the real one, as it is in PbTe and Bi₂Te₃.", "With spin–orbit coupling a gap in r²SCAN+rVV10 is usually too narrow, so it needn't be nearer the real one than the gap without."], "caution": "Some of these results are doubtful; see the notes after them.", "structure": {"cell": {"a": 13.512, "b": 4.234, "c": 20.27, "beta": 107.04}, "sites": [["Bi", "4i", 0.0757, 0, 0.3469], ["Bi", "4i", 0.17, 0, 0.9972], ["Bi", "4i", 0.1725, 0, 0.5031], ["Bi", "4i", 0.2074, 0, 0.1528], ["Br", "4i", 0.1364, 0, 0.8145], ["Br", "4i", 0.2972, 0, 0.6858], ["Br", "4i", 0.4443, 0, 0.3736], ["Br", "4i", 0.4486, 0, 0.8817]], "relaxed_in": "r²SCAN+rVV10", "starting_structure": "a measured one from the Crystallography Open Database"}, "values": {"conductivity_W_per_m_K": 0.78, "conductivity_by_axis_W_per_m_K": {"a": null, "b": 1.7, "c": null}, "principal_conductivities_W_per_m_K": [null, null, 1.7], "isotopically_pure_conductivity_W_per_m_K": 0.78, "conductivity_in_100_nm_grains_W_per_m_K": 0.68, "frequency_below_which_heat_is_carried_in_100_nm_grains_cm-1": {"50%": 32, "90%": 104}, "percent_of_heat_by_the_lowest_three_branches_in_100_nm_grains": 29, "lattice_thermal_diffusivity_mm2_per_s": 0.66, "isochoric_heat_capacity_MJ_per_m3_K": 1.18, "heat_carriers": {"median_free_path_nm": 7.4, "median_speed_km_per_s": 1.1, "median_lifetime_ps": 8.3, "percent_of_heat_capacity_that_carries_half_the_heat": 4.3}, "frequency_below_which_heat_is_carried_cm-1": {"50%": 29, "90%": 101}, "percent_of_heat_by_frequency_cm-1": {"0 to 20": 35, "20 to 40": 27, "40 to 60": 12, "60 to 80": 4, "80 to 100": 11, "100 to 120": 6, "120 to 140": 4, "over 140": 2}, "percent_of_heat_by_branch": {"1": 14, "2": 14, "3": 7, "4": 7, "5": 6, "6": 3, "7 to 48": 49}, "modes_that_carry_the_most_heat": [{"branch": 3, "at": "q = (0, 1/15, 0)", "equivalent_wavevectors": 2, "frequency_cm-1": 14, "speed_km_per_s": 2.5, "lifetime_ps": 30, "percent_of_heat": 1.7}, {"branch": 4, "at": "q = (0, 1/15, 1/3)", "equivalent_wavevectors": 4, "frequency_cm-1": 16, "speed_km_per_s": 2.1, "lifetime_ps": 22, "percent_of_heat": 1.6}, {"branch": 2, "at": "q = (1/5, 1/15, 0)", "equivalent_wavevectors": 4, "frequency_cm-1": 9, "speed_km_per_s": 1.2, "lifetime_ps": 58, "percent_of_heat": 1.4}, {"branch": 3, "at": "q = (1/5, 0, 0)", "equivalent_wavevectors": 2, "frequency_cm-1": 9, "speed_km_per_s": 1.8, "lifetime_ps": 50, "percent_of_heat": 1.4}, {"branch": 5, "at": "q = (1/5, 1/15, −1/3)", "equivalent_wavevectors": 4, "frequency_cm-1": 19, "speed_km_per_s": 2.0, "lifetime_ps": 16, "percent_of_heat": 1.0}, {"branch": 1, "at": "q = (1/5, 1/15, −1/3)", "equivalent_wavevectors": 4, "frequency_cm-1": 8, "speed_km_per_s": 1.2, "lifetime_ps": 45, "percent_of_heat": 1.0}, {"branch": 1, "at": "q = (0, 1/15, 0)", "equivalent_wavevectors": 2, "frequency_cm-1": 5, "speed_km_per_s": 1.0, "lifetime_ps": 95, "percent_of_heat": 0.9}, {"branch": 1, "at": "q = (1/5, 1/15, 0)", "equivalent_wavevectors": 4, "frequency_cm-1": 8, "speed_km_per_s": 1.1, "lifetime_ps": 54, "percent_of_heat": 0.9}], "heat_capacity_weighted_anharmonic_linewidth_percent_of_frequency": 3.1, "cubic_forces_at_classical_thermal_displacements_percent_of_harmonic": 21, "four_phonon_percent_of_heat_carrying_phonons_scattering": 18, "tunnelling_percent_of_conductivity": 12}, "ground_state": {"method": "r²SCAN+rVV10", "program": "dft", "energy_above_hull_meV_per_atom": 13, "magnetic_order": "none"}, "notes_on_the_results": {"notes": ["The direction of the lowest principal value lies 3° from the normal to a and b.", "The lowest value by direction isn't settled, since much of it is tunnelling between modes, which this method overestimates across weakly bound layers or chains. So only the highest counts as a value.", "The conductivity would be 23% higher without four-phonon scattering, and 4% lower in the relaxation-time approximation.", "Our own correction for the longest sound waves, which phono3py's mesh samples poorly, gives 7% of the conductivity.", "The grains' walls are taken to scatter every phonon. The conductivity in grains includes 0.09 W/(m K) of tunnelling, which was calculated again with the walls' scattering added to the modes' widths.", "Tunnelling isn't calculated again for the mean values without four-phonon scattering and with one isotope of each element, but is held at 0.09 W/(m K).", "By the fitted force constants, the lowest optical mode at Γ is 9 cm⁻¹, moving the atoms mostly along b, with 75% of its kinetic energy on Bi (20% on Bi2 and 19% on Bi3) and 25% on Br; and the lowest mode of the waves that double the cell, at q = (0, 0, 1/2), is 6 cm⁻¹, moving the atoms mostly along b, with 73% of its kinetic energy on Bi (38% on Bi2 and 35% on Bi4) and 27% on Br (14% on Br4 and 13% on Br1). Under 40 cm⁻¹ the fit can be off by tens of cm⁻¹, and can hide a weak instability. A mode can be low because its atoms are heavy, so these shares needn't show which atom is held most loosely.", "A separate calculation of its harmonic spectrum, by frozen waves, found no imaginary mode at its own wavevectors."]}, "run_times": {"this_property": ["Drawing of randomly displaced supercells: 1 s on 4 vCPUs (Intel Xeon).", "r²SCAN+rVV10 single point, 90 runs: from 5 s (48 atoms, 4 k-points) to 2.4 min (80 atoms, 16 k-points) on 16 vCPUs, summing to 29 min.", "r²SCAN DFPT permittivity and Born charges with their ground state (16 atoms, 90 k-points, 375-point k-mesh for the density and further k-points of its own for the field's response): 12 min on 16 vCPUs (AMD EPYC).", "phono3py and FourPhonon, phonon Boltzmann transport with three-phonon scattering and randomly sampled four-phonon processes, after a fit of force constants to given forces (16 atoms, 450 three-phonon q-points): 6.7 min on 16 vCPUs (Intel Xeon).", "Together these used 13 vCPU-hours."]}}